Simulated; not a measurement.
{"formula": "Ba3ScRu2O9", "space_group": "P-3m1", "property": "band gap", "method": {"name": "HSE06, without phonons or spin–orbit coupling", "program": "dft", "known_error": "In our tests HSE06 left no gap in two magnets that are measured to have one of about 1 eV or more."}, "notes": ["The calculation keeps the crystal's symmetry, so it could miss a gap that needs orbitals or charges to order, or atoms to pair.", "Spin–orbit coupling, which is left out, can open a gap in a partly filled 4d or 5d shell.", "The remaining notes are on the crystal's structure and ground state.", "Without a U, r²SCAN can turn an insulating oxide or halide with moments into a metal.", "r²SCAN can give a metal moments that are too large, or that the real one lacks, and can choose the wrong order."], "caution": "The crystal's structure or ground state is in some doubt; see the notes after the results.", "values": {"band_gap_eV": 0.0}, "structure": {"cell": {"a": 5.727, "c": 7.021}, "sites": [["Ba", "1a", 0, 0, 0], ["Ba", "2d", "1/3", "2/3", 0.3311], ["Sc", "1b", 0, 0, 0.5], ["Ru", "2d", "1/3", "2/3", 0.833], ["O", "3e", 0.5, 0, 0], ["O", "6i", 0.1723, 0.8277, 0.6737]], "relaxed_in": "r²SCAN", "starting_structure": "a calculated one from the Alexandria database"}, "ground_state": {"method": "r²SCAN", "program": "dft", "energy_above_hull_meV_per_atom": 6, "band_gap_eV": 0.0, "magnetic_order": "antiferromagnetic", "kind_of_order_is_decided_in_this_method": false}, "notes_on_the_results": {"notes": ["The remaining notes are on the crystal's structure and ground state.", "The magnetic order is undecided, since the lowest states are too close to rank with confidence.", "The Ru ions lie on a symmetry axis and, by a rough count from the net moment, may have their d level partly filled, and no run started from a Jahn–Teller distortion that alternates from ion to ion. So r²SCAN could have missed a gap that needs such a distortion, or an order of the orbitals or charges.", "The ground state leaves out spin–orbit coupling, which is strong on Ru, and can change or remove the moments, and with them the order and any gap."]}, "run_times": {"this_property": ["HSE06 single point with band energies (30 atoms, 50 k-points, bands at 5 k-points, spin-polarised): 2.0 min on 32 vCPUs (AMD EPYC).", "PBEsol+U single point, 6 runs (30 atoms, 9 k-points, spin-polarised): 10 to 20 s each on 4 vCPUs (AMD EPYC), summing to 93 s.", "PBEsol+U search for the lowest filling of the orbitals (30 atoms, 9 k-points, spin-polarised, light settings): 16 s on 4 vCPUs (AMD EPYC).", "HSE06 single point with band energies, with its SCF unconverged (30 atoms, 50 k-points, bands at 5 k-points, spin-polarised): 2.4 min on 32 vCPUs (AMD EPYC).", "HSE06 single point with band energies (30 atoms, 50 k-points, bands at 5 k-points, spin-polarised): 8.0 min on 32 vCPUs (AMD EPYC).", "Together these used 6.7 vCPU-hours."]}}